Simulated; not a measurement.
{"formula": "Li2AlB5O10", "space_group": "P2_1/c", "property": "effective masses", "method": {"name": "r²SCAN without spin–orbit coupling or phonons, as the bare bands' conductivity masses, averaged over each edge's carriers at 300 K", "program": "The DFT code and BoltzTraP2 26.3.1", "known_error": "We have no test on bands as narrow as its holes', whose masses depend strongly on the functional, and whose real carriers often hop as small polarons, while in our tests the electrons' masses of 12 semiconductors were 8% off HSE06's."}, "notes": ["A carrier's mass is the harmonic mean over directions.", "The distance to the next band is the least at one k-point, among the states within 0.1 eV of the edge.", "A density-of-states mass gives the effective density of states at 300 K, and can lie under the conductivity mass where a band isn't parabolic.", "Coordinates of k are in the reciprocal axes of the conventional cell.", "The remaining notes are on the crystal's structure and ground state.", "The gap in r²SCAN is typically 20 to 30% too narrow, by our tests."], "values": {"electron_mass_mₑ": 0.63, "electron_masses_by_direction_mₑ": {"along c": 0.54, "normal to the bc plane": 0.62, "along b": 0.74}, "electron_density_of_states_mass_mₑ": 0.62, "effective_density_of_conduction_states_at_300_K_per_cm3": 1.2e+19, "conduction_bottom_at": "Γ", "distance_to_the_next_conduction_band_eV": 0.3, "hole_mass_mₑ": 9.2, "hole_masses_by_direction_mₑ": {"along b": 6.2, "at 6° from c": 7.0, "at 6° from the normal to the bc plane": 42}, "hole_density_of_states_mass_mₑ": 8.2, "effective_density_of_valence_states_at_300_K_per_cm3": 5.9e+20, "valence_top_at": "zone-boundary point k = (0.5, 0, 0)", "distance_to_the_next_valence_band_eV": 0.0}, "structure": {"cell": {"a": 7.058, "b": 14.925, "c": 7.055, "beta": 90.71}, "sites": [["Li", "4e", 0.1015, 0.1718, 0.498], ["Li", "4e", 0.3016, 0.5711, 0.5864], ["Al", "4e", 0.1488, 0.1244, 0.0376], ["B", "4e", 0.2008, 0.0287, 0.4022], ["B", "4e", 0.2108, 0.7207, 0.52], ["B", "4e", 0.2416, 0, 0.7361], ["B", "4e", 0.3199, 0.6199, 0.0067], ["B", "4e", 0.4552, 0.2463, 0.4996], ["O", "4e", 0.081, 0.6544, 0.5318], ["O", "4e", 0.1492, 0.092, 0.2749], ["O", "4e", 0.1633, 0.0518, 0.5907], ["O", "4e", 0.1682, 0.6912, 0.9927], ["O", "4e", 0.2399, 0.0312, 0.9176], ["O", "4e", 0.2735, 0.2248, 0.0122], ["O", "4e", 0.2812, 0.5512, 0.8587], ["O", "4e", 0.3175, 0.5804, 0.1954], ["O", "4e", 0.3994, 0.6934, 0.5404], ["O", "4e", 0.4964, 0.159, 0.5267]], "relaxed_in": "r²SCAN", "starting_structure": "a measured one from the Crystallography Open Database"}, "ground_state": {"method": "r²SCAN", "program": "dft", "energy_above_hull_meV_per_atom": 9, "magnetic_order": "none"}, "run_times": {"this_property": ["r²SCAN single point with band energies, 7 runs (72 atoms, 16 k-points): from 12 s (bands at 1 k-point) to 2.6 min (bands at 320 k-points) on 16 vCPUs (AMD EPYC), summing to 9.1 min.", "BoltzTraP2, band interpolation and Boltzmann transport (72 atoms, 11 bands, 514 irreducible k-points): 13 s on 4 vCPUs (AMD EPYC).", "Together these used 2.4 vCPU-hours."]}}